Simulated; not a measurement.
{"formula": "Ni(SO4)2", "space_group": "C2/m", "property": "electric field gradients and quadrupole couplings", "method": {"name": "r²SCAN+U+rVV10 (U = 2.4 eV on Ni)", "program": "our DFT code", "known_error": "In our tests on 74 crystals, none a known magnet or with a U, 83 quadrupole couplings lay typically 10% from the measured ones, but small ones can be far off, and in four salts with nearly degenerate d orbitals Fe's Mössbauer splittings were mostly 1.6 to 3 times too large."}, "notes": ["The gradients are for atoms at rest. Vzz is the tensor's principal value of largest size. A coupling is the size of eQVzz/h, for the isotope's tabulated quadrupole moment Q (Stone, IAEA, INDC(NDS)-0833, 2021). A site's number counts its element's sites in the structure's order.", "The gradient at Ni is less sure than the known error says. In our repeats of gradients over 0.3 × 10²¹ V/m² that passed our other checks, our DFT code's and VASP's sizes differed by over a quarter at 17 of 48 sites of Ni and 12 of 44 of Ir, against 4% of all others.", "The gradients are those of the magnetic state, whose order, uneven filling of the orbitals or slight distortion can give a site a gradient or an asymmetry that the structure's symmetry forbids. Where it makes a site's atoms differ, the largest is given. An NQR line leaves out the hyperfine field of that order, which would split it.", "The remaining notes are on the crystal's structure and ground state.", "In our tests on oxides, the gap in r²SCAN with a U missed measured ones by 0.5 eV on average, and was about as often too wide as too narrow.", "r²SCAN+U+rVV10 can choose the wrong magnetic order, or give one to a crystal that really has none."], "caution": "The crystal's structure or ground state is in some doubt; see the notes after the results.", "structure": {"cell": {"a": 9.042, "b": 6.762, "c": 4.443, "beta": 98.87}, "sites": [["Ni", "2a", 0, 0, 0], ["S", "4i", 0.195, 0, 0.6549], ["O", "4i", 0.1707, 0, 0.3143], ["O", "4i", 0.353, 0, 0.7486], ["O", "8j", 0.1108, 0.1691, 0.7772]], "relaxed_in": "r²SCAN+U+rVV10 (U = 2.4 eV on Ni)", "starting_structure": "a calculated one from the Alexandria database"}, "values": {"sites": {"Ni": {"Vzz_1e21_V_per_m2": -3.5, "asymmetry": 0.54, "isotope": "61Ni", "quadrupole_coupling_size_MHz": 13.7, "highest_NQR_line_MHz": 7.18}, "S": {"Vzz_1e21_V_per_m2": -4.51, "asymmetry": 0.12, "isotope": "33S", "quadrupole_coupling_size_MHz": 7.57, "highest_NQR_line_MHz": 3.8}, "O1": {"Vzz_1e21_V_per_m2": 14.0, "asymmetry": 0.57, "Vzz_axis": "at 18° to its shortest bond (to S)", "isotope": "17O", "quadrupole_coupling_size_MHz": 8.65, "highest_NQR_line_MHz": 2.46}, "O2": {"Vzz_1e21_V_per_m2": 10.1, "asymmetry": 0.15, "Vzz_axis": "towards a neighbouring S", "isotope": "17O", "quadrupole_coupling_size_MHz": 6.27, "highest_NQR_line_MHz": 1.87}, "O3": {"Vzz_1e21_V_per_m2": -14.1, "asymmetry": 0.65, "Vzz_axis": "at 90° to its shortest bond (to S)", "isotope": "17O", "quadrupole_coupling_size_MHz": 8.7, "highest_NQR_line_MHz": 2.44}}}, "ground_state": {"method": "r²SCAN+U+rVV10", "program": "our DFT code", "energy_above_hull_meV_per_atom": 189, "magnetic_order": "ferrimagnetic", "kind_of_order_is_decided_in_this_method": false}, "notes_on_the_results": {"notes": ["By Löwdin's projections, O1's p orbital along the axis of Vzz holds 1.43 electrons, and the two across it 1.74 each on average; O2's p orbital along the axis of Vzz holds 1.45 electrons, and the two across it 1.68 each on average; O3's p orbital along the axis of Vzz holds 1.83 electrons, and the two across it 1.51 each on average. These counts move charge from anions to cations, so they compare only between sites with like neighbours, and to about 0.03 electron. In our tests such counts followed large changes of a gradient, but not always those of about 10%.", "The remaining notes are on the crystal's structure and ground state.", "The crystal's relaxation moved far from the starting structure.", "The magnetic order is undecided, since the lowest states are too close to rank with confidence."]}, "run_times": {"this_property": ["Our DFT code, r²SCAN+U+rVV10 single point with electric field gradients (11 atoms, 288 k-points, spin-polarised): 29 s on 16 vCPUs (AMD EPYC).", "Our DFT code, r²SCAN+U+rVV10 single point (11 atoms, 288 k-points, spin-polarised): 28 s on 16 vCPUs (AMD EPYC).", "Together these used 15 vCPU-minutes."]}}